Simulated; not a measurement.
{"material": "A free film of wurtzite (P6₃mc) AlN with (10-10) faces, 6 layers of cations thick, in a 2×1 cell, at its crystal's own lattice, with 1 × (NH3 taken up) on each face of the cell", "series": ["A free film of wurtzite (P6₃mc) AlN with (10-10) faces, 6 layers of cations thick, in a 2×1 cell, at its crystal's own lattice, with both faces ended alike. What changes is the ending.", "A free film of a compound in the phase wurtzite (P6₃mc) with (10-10) faces, 6 layers of cations thick, in a 2×1 cell, at its crystal's own lattice, with 1 × (NH3 taken up) on each face of the cell. What changes is the compound.", "A free film of wurtzite (P6₃mc) AlN with (10-10) faces, 6 layers of cations thick, in a 2×1 cell, at its crystal's own lattice, with n × (NH3 taken up) on each face of the cell. What changes is the number n."], "method": "Plane-wave PAW DFT in VASP 6.6.1, with static nuclei and a 600 eV cutoff, on a neutral periodic film of Al24N26H6 with 14 Å of vacuum and a dipole correction. It was cut from the crystal's r²SCAN+rVV10 structure (indexed on a cell of 3.102, 3.102 and 4.970 Å at 90.0°, 90.0° and 120.0°), with a face of 6.203 × 4.970 Å at 90.0°. Energies are on a 2×2 k-mesh that is shifted off Γ. Levels are on a 2×4 one with Γ, which can miss a band's edge, and so are HSE06's energies, as differences from r²SCAN+rVV10's. One-shot HSE06 is HSE06's energy and levels on r²SCAN+rVV10's orbitals, without self-consistency. There is no vibrational energy, substrate or electrode. The learned potential PET-MAD, with an electrostatic term of ours, relaxed 660 arrangements of a face on 2 cuts of the crystal, with the inside held, and then 58 whole films. It also relaxed 3 starts made from the forms that like films take at another thickness or strain, in a smaller cell or in a like compound. With steps from PET-MAD, r²SCAN+rVV10 relaxed 3 structures, and this is the lowest that keeps the phase. The others ended +0.05 and +0.07 eV from it. No larger cell was searched, and no other phase unless this film or a like one fell into it. Its cations were cut only as they can be in the face's smallest cell. Every atom was free, with no symmetry. The other functionals' values are single points on that structure and on its crystal's. By our own marks, a film keeps its phase if at most a twentieth of its middle layers' bonds break, as few are new, and as vectors they lie within 0.28 Å of the crystal's on average. A bond that moves by over 1.2 Å counts as broken.", "known_errors": ["r²SCAN+rVV10's adsorption energies of water, with no vibrations, against 10 heats measured on oxides' powders: 39% off on average (our mark is 25%), and 10 are too large in size; the changes between them are 59% off (mark 50%), and 26 of 33 go the right way. This missed our marks.", "r²SCAN+rVV10's adsorption energies of water and ammonia, with no vibrations, against 6 from thermal desorption off single faces of TiO2 and MgO: 24% off on average (our mark is 25%), and 5 are too large in size; the changes between them are 40% off (mark 50%), and 6 of 6 go the right way. This met our marks.", "r²SCAN+rVV10's surface energies with water, against 7 measured on powders: 62% off on average (our mark is 25%), and 0 are too large in size; the changes between them are 92% off (mark 50%), and 13 of 17 go the right way. This missed our marks.", "The crystals' ionisation energies in HSE06, one-shot or self-consistent, against 9 from photoemission on oxides and GaN: 7% off on average (our mark is 10%), and 3 are too large in size; the changes between them are 71% off (mark 50%), and 24 of 27 go the right way. This missed our marks.", "A search with twice the effort, from another seed, found a lower form, by over 0.02 J/m², in 3 of 34 films with an ending or moved ions that keep their phase. The largest gain was 0.09 J/m², or 8% of their mean surface energy.", "The records give the forms so found, but a film with no such start may have missed as much.", "With hydrogen on the faces, the levels depend on which of several nearly tied arrangements is lowest. In 33 of our first 94 watered films with several forms, those within 0.1 eV of each other differed by over 0.5 eV in the vacuum's step, and by up to 1.9 eV, or 30% of an ionisation energy.", "In PBEsol, Quantum ESPRESSO's energies for each area differ from VASP's by 1.1% on average, in 82 of our bare films.", "On average over the 39 of our bare AlN films that had both, one-shot HSE06 differs from self-consistent HSE06 by 0.2% in the energy for each area, +0.12 eV (+1.9%) in the ionisation energy and +0.01 eV (+0.3%) in the gap."], "thickness_at_the_crystal's_density_nm": 1.61, "r²SCAN+rVV10_phase": "Of the 48 bonds that its middle has as cut, it has broken 0, and it has made 0 new. As vectors they lie 0.03 Å from the crystal's. The coordination there is 4.0. So it keeps its phase.", "energies": {"about": "The film's energy over that of its crystal and the gases, for the area of its two faces, so it's their mean. The cell takes up 2 NH3, as free molecules at 0 K.", "surface_energy_J_per_m2": {"r²SCAN+rVV10": 1.259, "r²SCAN": 1.139, "PBEsol": 1.067, "LDA": 1.04, "one-shot HSE06": 1.136, "spread_as_percent_of_the_main_value": 17}, "the_compound's_usual_phase": "wurtzite (P6₃mc)", "the_film's_energy_over_that_phase's_crystal_and_the_gases_meV_per_cation": {"r²SCAN+rVV10": 201.9, "r²SCAN": 182.6, "PBEsol": 171.0, "LDA": 166.7, "one-shot HSE06": 182.1}, "coverage": "3.24 × (NH3 taken up) per nm²", "energy_of_the_change_from_the_bare_film_eV": {"for": "each (NH3 taken up)", "r²SCAN+rVV10": -2.663, "r²SCAN": -2.519, "PBEsol": -2.478, "LDA": -2.741, "one-shot HSE06": -2.366, "methods_agree_on_the_sign": "yes"}}, "r²SCAN+rVV10_stress": {"about": "The film's stress beyond its crystal's, as the mean of its two faces. It's positive where a face would shrink, and x is along the cell's first axis.", "surface_stress_N_per_m": {"xx": 2.48, "yy": -0.59, "xy": 0.0}}, "r²SCAN+rVV10_polarisation": {"cations'_mean_shift_against_the_anions_along_x_y_and_the_normal_A": {"in_the_crystal": [0.0, 0.588, 0.0], "in_the_film's_middle": [0.0, 0.588, 0.0]}, "about_that_shift": "The film's is the crystal's, plus the mean change in each middle cation's offset from the centre of the 5 anions that are its nearest in the unstrained crystal.", "that_shift_in_the_middle_along_the_crystal's_as_percent_of_it": 100}, "levels_eV": {"the_top's_vacuum_over_the_bottom's": {"r²SCAN+rVV10": 0.0, "r²SCAN": 0.0, "PBEsol": 0.0, "LDA": 0.0}, "about_the_edges": "Against the vacuum beside each face. The film's own edges are its last filled and first empty levels, wherever in the film they lie. The crystal's edges are those of the bulk, placed by the mean potential at the middle layers' cations, so they leave out surface states and confinement.", "the_film's_own_edges": {"r²SCAN+rVV10": {"top": {"ionisation_energy": 4.19, "electron_affinity": 1.11}, "bottom": {"ionisation_energy": 4.19, "electron_affinity": 1.11}, "gap": 3.07}, "one-shot HSE06": {"top": {"ionisation_energy": 4.77, "electron_affinity": 1.04}, "bottom": {"ionisation_energy": 4.77, "electron_affinity": 1.04}, "gap": 3.73}}, "the_crystal's_edges": {"r²SCAN+rVV10": {"top": {"ionisation_energy": 4.51, "electron_affinity": -0.41}, "bottom": {"ionisation_energy": 4.51, "electron_affinity": -0.41}, "gap": 4.92}, "one-shot HSE06": {"top": {"ionisation_energy": 5.07, "electron_affinity": -0.53}, "bottom": {"ionisation_energy": 5.07, "electron_affinity": -0.52}, "gap": 5.6}}, "change_in_the_crystal's_ionisation_energy_from_the_bare_film_as_the_faces'_mean": {"r²SCAN+rVV10": -1.74, "one-shot HSE06": -1.74, "methods_agree_on_the_sign": "yes"}}, "r²SCAN+rVV10_structure": {"about": "Coordinations are Hoppe's effective ones, with their weighted bond lengths. An anion's charge is Bader's, with its hydrogens'. A face's anions are those down to 1.2 Å under its outer layer of cations.", "space_group_within_0.05_A": "P2_1", "its_cut_leaves_two_like_faces": true, "the_crystal": {"coordination": 4.0, "bond_A": 1.888, "bader_charge_e": 2.42, "anions": ["4 N on 4 cations at 1.89 Å, -2.42 e"]}, "layers_of_cations_from_the_top": {"coordination": [3.8, 4.0, 4.0, 4.0, 4.0, 3.8], "bond_A": [1.889, 1.889, 1.888, 1.888, 1.889, 1.889], "bader_charge_e": [2.4, 2.41, 2.42, 2.42, 2.41, 2.4]}, "spacings_between_them_A": [2.689, 2.685, 2.686, 2.685, 2.689], "their_changes_from_the_crystal's_percent": [0.1, -0.1, 0.0, 0.0, 0.1], "each_face's_anions_and_any_foreign_ones_inside": {"top": ["1 N on 3 cations at 1.82 Å, -2.35 e", "2 N on 4 cations at 1.90 Å, -2.40 e", "1 NH on 3 cations at 1.91 Å, -1.64 e", "1 NH2 on 2 cations at 2.06 Å, -0.82 e"], "bottom": ["1 N on 3 cations at 1.82 Å, -2.35 e", "2 N on 4 cations at 1.90 Å, -2.40 e", "1 NH on 3 cations at 1.91 Å, -1.64 e", "1 NH2 on 2 cations at 2.06 Å, -0.83 e"]}, "cell_A": [[6.203, 0.0, 0.0], [0.0, 4.97, 0.0], [0.0, 0.0, 32.9]], "fractional_positions": {"H": "0.2631 0.5576 0.7878; 0.2450 0.2487 0.7717; 0.4860 0.9392 0.7461; 0.0134 0.4395 0.2539; 0.2544 0.7491 0.2282; 0.2362 0.0582 0.2122", "N": "0.2625 0.4429 0.7622; 0.0071 0.8793 0.7173; 0.4967 0.8771 0.7166; 0.7495 0.3829 0.6965; 0.2500 0.3735 0.6854; 0.7482 0.8836 0.6378; 0.2510 0.8789 0.6347; 0.9940 0.3810 0.6089; 0.5056 0.3819 0.6088; 0.9988 0.8816 0.5545; 0.5007 0.8820 0.5544; 0.2497 0.3824 0.5275; 0.7497 0.3813 0.5269; 0.7498 0.8814 0.4731; 0.2498 0.8825 0.4725; 0.9988 0.3821 0.4456; 0.5007 0.3817 0.4455; 0.9939 0.8821 0.3912; 0.5055 0.8812 0.3911; 0.2485 0.3791 0.3653; 0.7513 0.3838 0.3622; 0.2496 0.8737 0.3146; 0.7501 0.8831 0.3035; 0.0028 0.3774 0.2834; 0.4924 0.3796 0.2827; 0.2369 0.9433 0.2378", "Al": "0.0256 0.5150 0.7175; 0.4764 0.4983 0.7167; 0.7614 0.9992 0.6934; 0.2404 0.9986 0.6890; 0.7499 0.5006 0.6384; 0.2498 0.5001 0.6332; 0.9971 0.9987 0.6091; 0.5022 0.0003 0.6090; 0.9973 0.5000 0.5544; 0.5022 0.5005 0.5543; 0.2498 0.9999 0.5273; 0.7497 0.0005 0.5273; 0.7498 0.5005 0.4727; 0.2498 0.4999 0.4727; 0.9973 0.0006 0.4457; 0.5022 0.0001 0.4456; 0.9973 0.5005 0.3910; 0.5024 0.4989 0.3909; 0.2497 0.0003 0.3667; 0.7496 0.0008 0.3616; 0.2591 0.4989 0.3110; 0.7381 0.4994 0.3066; 0.0231 0.9986 0.2833; 0.4740 0.0153 0.2825"}}, "run_times": ["a crystal's r²SCAN+rVV10 relaxation in VASP, with steps from PET-MAD (4 atoms): 162 s on 8 vCPUs (AMD EPYC).", "a search of the faces with the learned potential PET-MAD, 7 runs (24 to 56 atoms): 114 to 370 s each on 16 vCPUs (AMD EPYC, Intel Xeon).", "a film's r²SCAN+rVV10 relaxation in VASP, with steps from PET-MAD, 4 runs (24 to 56 atoms): 207 to 1,811 s each on 16 vCPUs (AMD EPYC).", "relaxations with the learned potential PET-MAD, 5 runs (24 to 56 atoms): 24 to 32 s each on 8 vCPUs (AMD EPYC).", "a film's single points in VASP, in r²SCAN+rVV10, r²SCAN, PBEsol and the LDA, with Bader's charges by critic2, 2 runs (24 to 56 atoms): 264 to 637 s each on 16 vCPUs (AMD EPYC).", "a film's one-shot HSE06 single point in VASP, after one in r²SCAN+rVV10, 2 runs (24 to 56 atoms): 206 to 710 s each on 16 vCPUs (AMD EPYC).", "a crystal's single points in VASP, in r²SCAN+rVV10, r²SCAN, PBEsol and the LDA, with Bader's charges by critic2, 3 runs (4 to 8 atoms): 93 to 229 s each on 8 vCPUs (AMD EPYC).", "a crystal's one-shot HSE06 single point in VASP, after one in r²SCAN+rVV10, 3 runs (4 to 8 atoms): 56 to 110 s each on 8 vCPUs (AMD EPYC).", "a film's HSE06 single point in VASP, after one in r²SCAN+rVV10 (24 atoms): 991 s on 32 vCPUs (AMD EPYC).", "a crystal's HSE06 single point in VASP, after one in r²SCAN+rVV10 (4 atoms): 214 s on 16 vCPUs (AMD EPYC).", "a molecule's r²SCAN+rVV10 relaxation in VASP, and its single points in the other functionals (4 atoms): 344 s on 16 vCPUs (Intel Xeon)."]}